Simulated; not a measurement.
{"formula": "Y4Ag2GaAl", "space_group": "R-3m", "property": "relaxed structure and formation energy", "method": {"name": "r²SCAN", "program": "dft", "known_error": "On alloys and other crystals with few anions or none in our tests, it missed measured formation enthalpies by 0.05 eV per atom and volumes by 1.5% on average. Its competing phases and elements may have used any of our builds. Put on one zero, their energies agreed within 0.13 meV per atom in nine of ten, but about one magnetic run in fifty ended in another state."}, "notes": ["A learned potential took the relaxation's first steps, and DFT finished it. No distortion of lower symmetry was looked for, except any that an order of spins or orbitals brings, so the crystal may be unstable against one.", "The hull is built from a list of measured and predicted phases of these elements, in the same method. Most of those were relaxed by a learned potential and then loosely by DFT, which in a few left the potential's cell as it was.", "In our tests the cohesive energies of 22 transition metals missed by 0.4 eV per atom on average, and a compound carries its elements' errors in proportion.", "The states at the Fermi level are averaged over about 0.1 eV.", "A label such as Y1 counts that element's sites, in the structure's order.", "The formation energy is relative to hcp Y (ferromagnetic in r²SCAN, unlike the real metal; the moments lower that metal by about 40 meV per Y atom), fcc Ag, α-Ga and fcc Al.", "Our list of phases has no other structure of this formula, so none was compared."], "values": {"formation_energy_eV_per_atom": -0.459, "energy_above_hull_meV_per_atom": 16, "cohesive_energy_eV_per_atom": 4.04, "band_gap_eV": 0.0, "states_at_fermi_level_per_eV_per_atom": 0.58, "unenhanced_sommerfeld_coefficient_mJ_per_K2_per_mol_of_atoms": 1.37, "density_g_per_cm3": 5.84, "volume_Å3_per_atom": 23.76, "magnetic_order": "none", "dimensions_of_bonding": 3, "is_polar": false, "nearest_neighbours_Å": {"Y–Ag": 3.06, "Y–Ga": 3.08, "Y–Al": 3.16}, "neighbours": {"Y1": "4 Ag (1 at 3.06 and 3 at 3.08 Å), 1 Ga at 3.08 Å, 3 Al at 3.16 Å and 6 Y (3 at 3.61 and 3 at 3.69 Å)", "Y2": "3 Ga at 3.12 Å, 1 Al at 3.18 Å, 4 Ag (3 at 3.20 and 1 at 3.23 Å) and 6 Y (3 at 3.57 and 3 at 3.61 Å)", "Ag": "8 Y at 3.06 to 3.23 Å and 3 Al at 3.55 Å", "Ga": "8 Y (2 at 3.08 and 6 at 3.12 Å) [cube]", "Al": "8 Y (6 at 3.16 and 2 at 3.18 Å) and 6 Ag at 3.55 Å"}, "shortest_distances_of_other_pairs_Å": {"Ag–Ga": 3.7}, "lowest_mixture_of_other_formulas": [{"formula": "YAg", "space_group": "Pm-3m", "share_of_atoms": 0.5, "formation_energy_eV_per_atom": -0.323, "structure_is_from": "the Materials Project"}, {"formula": "Y3Ga2", "space_group": "I4/mcm", "share_of_atoms": 0.312, "formation_energy_eV_per_atom": -0.653, "structure_is_from": "the Materials Project"}, {"formula": "YAl2", "space_group": "Fd-3m", "share_of_atoms": 0.188, "formation_energy_eV_per_atom": -0.581, "structure_is_from": "the Materials Project"}], "energy_above_that_mixture_meV_per_atom": 16}, "structure": {"cell": {"a": 5.12, "c": 25.112}, "sites": [["Y", "6c", 0, 0, 0.1227], ["Y", "6c", 0, 0, 0.3732], ["Ag", "6c", 0, 0, 0.2446], ["Ga", "3a", 0, 0, 0], ["Al", "3b", 0, 0, 0.5]], "relaxed_in": "r²SCAN", "before_relaxation": {"source": "a calculated one from the Alexandria database", "space_group": "R-3m", "cell": {"a": 5.147, "c": 25.17}, "sites": [["Y", "6c", 0, 0, 0.1234], ["Y", "6c", 0, 0, 0.3736], ["Ag", "6c", 0, 0, 0.2463], ["Ga", "3a", 0, 0, 0], ["Al", "3b", 0, 0, 0.5]]}}, "notes_on_the_results": {"notes": ["No lower state came from starting with parallel or opposed spins. The first, coarse run had moments, which died in the relaxation."]}, "run_times": {"relaxation_and_ground_state": ["The learned potential PET-MAD, first guess at the structure, which DFT may not use (8 atoms): 13 s on 4 vCPUs (AMD EPYC).", "r²SCAN single point, 9 runs (8 atoms): from 9 s (196 k-points, light settings) to 19 s (196 k-points, spin-polarised, light settings) on 4 vCPUs (AMD EPYC), summing to 2.3 min.", "r²SCAN single point, 2 runs (16 atoms, 98 k-points, spin-polarised, light settings): 11 s each on 16 vCPUs (AMD EPYC).", "r²SCAN relaxation, 2 runs (8 atoms, 242 k-points, spin-polarised, 5 steps): 12 to 13 s each on 16 vCPUs (AMD EPYC).", "r²SCAN single point with band energies (8 atoms, 256 k-points, bands at 150 k-points): 9 s on 16 vCPUs (AMD EPYC).", "Together these used 25 vCPU-minutes."]}}